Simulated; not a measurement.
{"formula": "Y3BiS2", "space_group": "P-3m1", "property": "Bader charges", "method": {"name": "r²SCAN, with Bader's analysis of the density", "program": "our DFT code", "known_error": "In our tests on over 100 crystals, our DFT code's and VASP's mean charges of an element differed by 0.01 e in the median, and by about 0.3 e at most, in perchlorates, where our DFT code's match a calculation with all the electrons."}, "notes": ["A Bader charge is not an oxidation state: in a salt it's usually smaller, and in an alloy it also counts how the atoms share the space.", "Our own script averages the atoms' charges, and gives any maximum of the density on a bond between two like atoms of a non-metal or metalloid to those atoms.", "Electrons between the atoms, as in an electride, count as an atom's unless the density has a maximum there.", "The values leave out spin–orbit coupling."], "structure": {"cell": {"a": 4.091, "c": 10.04}, "sites": [["Y", "1a", 0, 0, 0], ["Y", "2d", "1/3", "2/3", 0.3022], ["Bi", "1b", 0, 0, 0.5], ["S", "2d", "1/3", "2/3", 0.8473]], "relaxed_in": "r²SCAN", "starting_structure": "a calculated one from the Open Quantum Materials Database"}, "values": {"mean_charges_e": {"Y": 1.7, "Bi": -1.66, "S": -1.72}, "mean_basin_volumes_Å3": {"Y": 16.2, "Bi": 40.2, "S": 28.4}}, "ground_state": {"method": "r²SCAN", "program": "our DFT code", "energy_above_hull_meV_per_atom": 67, "magnetic_order": "none"}, "run_times": {"this_property": ["Our DFT code, r²SCAN single point with Bader charges (6 atoms, 576 k-points): 9 s on 4 vCPUs (AMD EPYC)."]}}